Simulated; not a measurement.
{"material": "Au(111) on W₅Si₃(101) (W₅Si₃ structure)", "family": "metal films on silicides and a germanide", "design": {"metal": "Au(111)", "substrate": "W5Si3(101)"}, "interface": "Au(111) on W₅Si₃(101) (W₅Si₃ structure)", "metal_structure": "fcc", "model": "A clean film on a clean face, at 0 K. It is strained to a common cell with at least six of its atoms to a layer, and never to a smaller one or a multiple of that, even where the two lattices match, so it usually meets the face at many different sites. The work of adhesion is the work to part them, or twice the metal's surface energy if that is less. The contact angle follows from it by the Young–Dupré equation.", "method": "r²SCAN+rVV10 with PAW at 450 eV, in the DFT code. The learned potential PET-MAD searched for the face's reconstruction and the film's placing, and DFT relaxed the lowest that it found, with the ceramic's lower half held and the film's outer layers rigid. There is no dipole correction. Each material's crystal and surface energy, and an insulator's band edges, were calculated once beforehand, and aren't among this design's timed runs.", "check_against_measurements": {"summary": "No measurement of wetting was found for these crystals, so the values are unchecked. On insulating oxides and halides, the same method's changes were 0.73 J/m² off, against 0.84 for predicting none.", "properties": {}}, "known_limit": "The work to part is the strained film's, while the metal's surface energy is the unstrained one. The contact angle, the cap on the work of adhesion and any interface energy therefore mix the two, and may be biased where the strain changes the film's area by over 5%, as it does in this cell. The size of that bias wasn't calculated.", "warnings": ["To fit the cell, the film is strained by over 7% in one direction, far more than a thick film would hold. The work to part is that strained film's, while the metal's surface energy, which sets the contact angle and caps the work of adhesion, is the unstrained one."], "work_of_adhesion_J_per_m2": 2.45, "work_to_part_J_per_m2": 2.75, "work_to_part_before_sides_relax_J_per_m2": 3.22, "work_to_part_by_PET_MAD_J_per_m2": 2.0, "given_back_as_sides_relax_J_per_m2": {"film": 0.32, "ceramic": 0.15}, "contact_angle_degrees": 0, "metal_surface_energy_J_per_m2": 1.22, "ceramic_surface_energy_mean_of_both_faces_J_per_m2": 2.68, "first_layer_above_highest_ceramic_atom_angstrom": 2.02, "first_layer_to_nearest_ceramic_atom": {"Au–W": {"least_angstrom": 2.64, "mean_angstrom": 2.97, "film_atoms": 15, "film_atoms_near_the_least": 12, "near_means_within_angstrom": 0.35}, "Au–Si": {"least_angstrom": 2.49, "mean_angstrom": 3.04, "film_atoms": 15, "film_atoms_near_the_least": 7, "near_means_within_angstrom": 0.35}}, "in_the_top_angstrom_of_a_cell_of_the_bare_face": "4 W and 3 Si", "area_angstrom2": 103.6, "film_principal_strains": [0.0209, -0.0705], "angle_as_laid_between_film_shortest_in_plane_bond_and_face_shortest_repeat_degrees": 0.0, "k_mesh": [4, 2, 1], "crystals": ["W₅Si₃ is indexed in I4/mcm, with a = 9.601 Å, c = 4.930 Å, as DFT relaxed it. It started from the Materials Project's entry mp-31219, which PET-MAD relaxed first."], "structure_relaxed_by_PET_MAD": {"cell_angstrom": [[7.222, 0.0, 0.0], [-1.683, 14.346, 0.0], [0.0, 0.0, 28.105]], "elements": ["W", "W", "Si", "Si", "W", "W", "Si", "Si", "W", "W", "W", "W", "Si", "Si", "W", "W", "W", "W", "Si", "Si", "W", "W", "Si", "Si", "W", "W", "W", "W", "Si", "Si", "W", "W", "W", "W", "Si", "Si", "W", "W", "Si", "Si", "W", "W", "W", "W", "Si", "Si", "W", "W", "W", "W", "Si", "Si", "W", "W", "Si", "Si", "W", "W", "W", "W", "Si", "Si", "W", "W", "Au", "Au", "Au", "Au", "Au", "Au", "Au", "Au", "Au", "Au", "Au", "Au", "Au", "Au", "Au", "Au", "Au", "Au", "Au", "Au", "Au", "Au", "Au", "Au", "Au", "Au", "Au", "Au", "Au", "Au", "Au", "Au", "Au", "Au", "Au", "Au", "Au", "Au", "Au", "Au", "Au", "Au", "Au", "Au", "Au", "Au", "Au", "Au", "Au", "Au", "Au", "Au", "Au", "Au", "Au", "Au", "Au", "Au", "Au", "Au"], "positions_angstrom": [[3.711, 0.291, 5.5], [2.869, 7.464, 5.5], [0.559, 3.776, 5.663], [-0.282, 10.949, 5.663], [6.443, 1.521, 5.99], [5.602, 8.694, 5.99], [4.192, 2.75, 5.598], [3.351, 9.923, 5.598], [0.414, 6.308, 5.789], [-0.427, 13.481, 5.789], [2.89, 4.861, 6.21], [2.048, 12.034, 6.21], [5.059, 6.233, 5.819], [4.217, 13.406, 5.819], [1.922, 1.857, 6.641], [1.081, 9.03, 6.641], [5.704, 4.172, 7.206], [4.862, 11.345, 7.206], [1.93, 6.823, 7.795], [1.088, 13.996, 7.795], [4.795, 1.151, 7.948], [3.953, 8.324, 7.948], [3.437, 3.334, 8.071], [2.595, 10.507, 8.071], [-0.639, 6.922, 8.001], [-1.481, 14.095, 8.001], [1.049, 4.452, 8.242], [0.208, 11.625, 8.242], [-0.186, 2.312, 8.461], [-1.028, 9.485, 8.461], [3.961, 5.775, 8.833], [3.12, 12.948, 8.833], [2.05, 1.669, 9.455], [1.22, 8.847, 9.483], [6.196, 5.152, 9.86], [5.349, 12.305, 9.886], [4.93, 2.972, 10.08], [4.095, 10.143, 10.128], [2.574, 4.102, 10.252], [1.743, 11.283, 10.257], [6.592, 0.509, 10.263], [5.772, 7.694, 10.309], [1.236, 6.292, 10.352], [0.354, 13.44, 10.372], [4.043, 0.596, 10.568], [3.244, 7.811, 10.642], [0.27, 3.327, 10.994], [-0.554, 10.465, 11.043], [4.071, 5.595, 11.593], [3.238, 12.766, 11.663], [1.082, 1.191, 12.036], [0.315, 8.305, 12.099], [3.204, 2.589, 12.168], [2.381, 9.8, 12.185], [1.814, 4.68, 12.724], [0.934, 11.867, 12.652], [5.644, 1.228, 12.485], [4.892, 8.283, 12.696], [-0.418, 5.872, 12.412], [-1.334, 13.133, 12.489], [5.517, 3.733, 12.665], [4.694, 10.86, 12.716], [3.07, -0.0, 13.005], [2.417, 7.184, 13.066], [5.249, 21.66, 14.772], [7.266, 23.579, 14.981], [5.321, 18.82, 15.137], [7.652, 20.352, 15.516], [2.479, 22.44, 15.421], [5.945, 15.409, 14.511], [7.824, 17.566, 14.818], [2.939, 20.017, 14.313], [6.042, 12.742, 15.353], [8.519, 14.899, 15.614], [3.342, 16.878, 14.902], [6.34, 9.955, 15.152], [8.608, 12.061, 15.197], [3.647, 13.648, 14.382], [3.862, 10.945, 15.221], [3.588, 20.866, 17.601], [5.747, 22.777, 17.511], [3.961, 17.972, 17.561], [6.087, 19.889, 17.808], [8.275, 21.877, 17.83], [4.216, 15.117, 16.956], [6.485, 17.041, 17.284], [8.662, 18.957, 17.701], [4.546, 12.352, 17.749], [6.682, 14.29, 17.8], [9.041, 16.182, 17.931], [4.925, 9.443, 17.797], [7.078, 11.348, 17.724], [9.254, 13.282, 17.8], [9.591, 10.397, 17.671], [2.002, 20.53, 20.238], [4.185, 22.443, 20.238], [2.339, 17.661, 20.238], [4.522, 19.573, 20.238], [6.705, 21.486, 20.238], [2.675, 14.791, 20.238], [4.858, 16.704, 20.238], [7.042, 18.617, 20.238], [3.012, 11.922, 20.238], [5.195, 13.835, 20.238], [7.378, 15.748, 20.238], [3.349, 9.053, 20.238], [5.532, 10.966, 20.238], [7.715, 12.878, 20.238], [8.051, 10.009, 20.238], [5.137, 21.168, 22.606], [7.32, 23.08, 22.606], [5.474, 18.298, 22.606], [7.657, 20.211, 22.606], [2.618, 22.124, 22.606], [5.811, 15.429, 22.606], [7.994, 17.342, 22.606], [2.954, 19.255, 22.606], [6.147, 12.56, 22.606], [8.33, 14.472, 22.606], [3.291, 16.385, 22.606], [6.484, 9.69, 22.606], [8.667, 11.603, 22.606], [3.628, 13.516, 22.606], [3.964, 10.647, 22.606]]}, "structure_relaxed_by_DFT": {"cell_angstrom": [[7.222, 0.0, 0.0], [-1.683, 14.346, 0.0], [0.0, 0.0, 28.105]], "elements": ["W", "W", "Si", "Si", "W", "W", "Si", "Si", "W", "W", "W", "W", "Si", "Si", "W", "W", "W", "W", "Si", "Si", "W", "W", "Si", "Si", "W", "W", "W", "W", "Si", "Si", "W", "W", "W", "W", "Si", "Si", "W", "W", "Si", "Si", "W", "W", "W", "W", "Si", "Si", "W", "W", "W", "W", "Si", "Si", "W", "W", "Si", "Si", "W", "W", "W", "W", "Si", "Si", "W", "W", "Au", "Au", "Au", "Au", "Au", "Au", "Au", "Au", "Au", "Au", "Au", "Au", "Au", "Au", "Au", "Au", "Au", "Au", "Au", "Au", "Au", "Au", "Au", "Au", "Au", "Au", "Au", "Au", "Au", "Au", "Au", "Au", "Au", "Au", "Au", "Au", "Au", "Au", "Au", "Au", "Au", "Au", "Au", "Au", "Au", "Au", "Au", "Au", "Au", "Au", "Au", "Au", "Au", "Au", "Au", "Au", "Au", "Au", "Au", "Au"], "positions_angstrom": [[3.711, 0.291, 5.5], [2.869, 7.464, 5.5], [0.559, 3.776, 5.663], [-0.282, 10.949, 5.663], [6.443, 1.521, 5.99], [5.602, 8.694, 5.99], [4.192, 2.75, 5.598], [3.351, 9.923, 5.598], [0.414, 6.308, 5.789], [-0.427, 13.481, 5.789], [2.89, 4.861, 6.21], [2.048, 12.034, 6.21], [5.059, 6.233, 5.819], [4.217, 13.406, 5.819], [1.922, 1.857, 6.641], [1.081, 9.03, 6.641], [5.704, 4.172, 7.206], [4.862, 11.345, 7.206], [1.93, 6.823, 7.795], [1.088, 13.996, 7.795], [4.795, 1.151, 7.948], [3.953, 8.324, 7.948], [3.437, 3.334, 8.071], [2.595, 10.507, 8.071], [-0.639, 6.922, 8.001], [-1.481, 14.095, 8.001], [1.049, 4.452, 8.242], [0.208, 11.625, 8.242], [-0.186, 2.312, 8.461], [-1.028, 9.485, 8.461], [3.961, 5.775, 8.833], [3.12, 12.948, 8.833], [2.053, 1.671, 9.477], [1.215, 8.857, 9.465], [6.214, 5.166, 9.858], [5.372, 12.337, 9.86], [4.957, 3.008, 10.078], [4.138, 10.183, 10.097], [2.578, 4.11, 10.265], [1.759, 11.31, 10.259], [6.649, 0.528, 10.339], [5.783, 7.7, 10.329], [1.269, 6.318, 10.348], [0.412, 13.487, 10.351], [4.088, 0.637, 10.569], [3.255, 7.828, 10.569], [0.294, 3.329, 11.044], [-0.536, 10.528, 11.104], [4.084, 5.598, 11.608], [3.272, 12.791, 11.69], [1.056, 1.209, 12.266], [0.305, 8.316, 12.044], [3.202, 2.612, 12.183], [2.361, 9.786, 12.145], [1.824, 4.701, 12.684], [1.02, 11.827, 12.717], [5.614, 1.273, 12.563], [4.782, 8.298, 12.671], [-0.446, 5.854, 12.39], [-1.237, 13.054, 12.381], [5.504, 3.759, 12.728], [4.665, 10.855, 12.716], [3.114, -0.077, 12.968], [2.373, 7.174, 12.995], [5.367, 22.005, 14.468], [7.642, 23.638, 14.952], [5.318, 19.137, 15.152], [7.639, 20.701, 15.529], [2.908, 22.649, 15.484], [5.839, 15.89, 14.662], [7.884, 17.92, 14.848], [2.887, 20.17, 14.343], [6.326, 13.119, 15.172], [8.514, 15.165, 15.449], [3.315, 17.153, 14.989], [6.785, 10.242, 15.404], [8.847, 12.129, 15.172], [3.746, 13.759, 14.462], [4.248, 11.102, 15.157], [3.675, 20.988, 17.619], [5.849, 22.892, 17.557], [4.042, 18.13, 17.596], [6.182, 20.029, 17.774], [8.422, 22.114, 17.763], [4.278, 15.314, 16.986], [6.55, 17.218, 17.259], [8.746, 19.13, 17.558], [4.668, 12.572, 17.626], [6.783, 14.481, 17.712], [9.094, 16.358, 17.828], [5.066, 9.695, 17.802], [7.222, 11.617, 17.755], [9.37, 13.505, 17.673], [9.717, 10.607, 17.55], [2.084, 20.706, 20.117], [4.267, 22.618, 20.117], [2.421, 17.836, 20.117], [4.604, 19.749, 20.117], [6.787, 21.662, 20.117], [2.758, 14.967, 20.117], [4.941, 16.88, 20.117], [7.124, 18.793, 20.117], [3.094, 12.098, 20.117], [5.277, 14.011, 20.117], [7.46, 15.924, 20.117], [3.431, 9.228, 20.117], [5.614, 11.141, 20.117], [7.797, 13.054, 20.117], [8.133, 10.185, 20.117], [5.22, 21.343, 22.484], [7.403, 23.256, 22.484], [5.556, 18.474, 22.484], [7.739, 20.387, 22.484], [2.7, 22.3, 22.484], [5.893, 15.605, 22.484], [8.076, 17.518, 22.484], [3.036, 19.43, 22.484], [6.229, 12.735, 22.484], [8.412, 14.648, 22.484], [3.373, 16.561, 22.484], [6.566, 9.866, 22.484], [8.749, 11.779, 22.484], [3.71, 13.692, 22.484], [4.046, 10.822, 22.484]]}, "work_of_adhesion_is_capped": "The calculated work to part is larger than the metal's own work of cohesion, so the work of adhesion is the latter. The work to part is the interface's, and a margin of under about 0.1 J/m² doesn't settle which would break first.", "run_times": ["search of a film's placings with PET-MAD (124 atoms): 166 s on 16 vCPUs (AMD EPYC).", "r²SCAN+rVV10 relaxation of a slab, 5 runs (60 to 124 atoms): 117 to 1,522 s each on 16 vCPUs (AMD EPYC, Intel Xeon)."]}